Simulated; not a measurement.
{"formula": "Mg8AuSn2", "space_group": "Immm", "property": "plasma frequency and Fermi velocity", "method": {"name": "r²SCAN", "program": "The DFT code and BoltzTraP2 26.3.1", "known_error": "In our tests on 28 metals, its plasma frequencies missed the measured ones by 13% in the median and were mostly too high, most of all in the magnets Fe and FeSn, at 1.7 and 2.6 times the measured."}, "notes": ["BoltzTraP2 interpolated the bands from 1708 irreducible k-points. The sums over the Fermi surface are at 300 K, without spin–orbit coupling. The plasma frequency is Drude's, unscreened. All electrons are taken to have one mean free path λ, which isn't calculated. Correlations that make electrons heavier are left out."], "values": {"plasma_frequency_eV": 4.24, "rms_fermi_velocity_1e5_m_per_s": 7.81, "resistivity_times_mean_free_path_1e-16_ohm_m2": 22.7, "lowest_plasma_frequency_eV": 3.77, "highest_plasma_frequency_eV": 4.82, "resistivity_times_mean_free_path_along_best_axis_1e-16_ohm_m2": 18.8, "resistivity_times_mean_free_path_along_worst_axis_1e-16_ohm_m2": 27.0}, "structure": {"cell": {"a": 4.926, "b": 6.686, "c": 14.626}, "sites": [["Mg", "4g", 0, 0.234, 0], ["Mg", "4i", 0, 0, 0.1817], ["Mg", "8l", 0, 0.2433, 0.3624], ["Au", "2b", 0, 0.5, 0.5], ["Sn", "4j", 0.5, 0, 0.3206]], "relaxed_in": "r²SCAN", "starting_structure": "a calculated one from the Alexandria database"}, "ground_state": {"method": "r²SCAN", "program": "dft", "energy_above_hull_meV_per_atom": 86, "magnetic_order": "none"}, "notes_on_the_results": {"notes": ["The plasma frequency is 4.82 eV along a, 4.07 along b and 3.77 along c, with a root mean square of 4.24. On their own k-mesh, these sums have 0.25 states per eV and atom at the Fermi level.", "The resistivity times λ is 18.8 × 10⁻¹⁶ Ω m² along a, 23.8 along b and 27.0 along c, with a harmonic mean of 22.7.", "The remaining notes are on the crystal's structure and ground state.", "The crystal's relaxation began in space group C2/m with 11 atoms in the primitive cell, and ended within 0.03 Å of the higher symmetry of space group Immm."]}, "run_times": {"this_property": ["r²SCAN single point with band energies, 7 runs (11 atoms, 200 k-points): from 11 s (bands at 94 k-points) to 44 s (bands at 1,708 k-points) on 16 vCPUs (AMD EPYC), summing to 2.8 min.", "BoltzTraP2, band interpolation and Boltzmann transport, 4 runs (11 atoms, 7 bands): from 9 s (94 irreducible k-points) to 19 s (1,708 irreducible k-points) on 4 vCPUs (AMD EPYC), summing to 48 s.", "Together these used 49 vCPU-minutes."]}}